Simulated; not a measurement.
{"formula": "CaMoF6", "space_group": "C2/m", "property": "a calculation that gave no result", "of": {"calculation": "magnetocrystalline anisotropy", "settings": {"functional": "r2SCAN", "self-consistent": false}}, "method": {"name": "magnetocrystalline anisotropy, for the crystal as relaxed in r²SCAN+U (U = 2.7 eV on Mo)", "program": "dft"}, "notes": ["The remaining notes are on the crystal's structure and ground state.", "The gap in r²SCAN+U may be too narrow, but a U on Mo or W can also open a gap in a crystal that is really a metal.", "r²SCAN+U can choose the wrong magnetic order, or give one to a crystal that really has none."], "caution": "The crystal's structure or ground state is in some doubt; see the notes after the results.", "structure": {"cell": {"a": 10.122, "b": 5.947, "c": 5.811, "beta": 125.65}, "sites": [["Ca", "2a", 0, 0, 0], ["Mo", "2d", 0, 0.5, 0.5], ["F", "4i", 0.2636, 0, 0.3454], ["F", "8j", 0.0411, 0.2689, 0.7709]], "relaxed_in": "r²SCAN+U (U = 2.7 eV on Mo)", "starting_structure": "a calculated one from the Alexandria database"}, "ground_state": {"method": "r²SCAN+U", "program": "dft", "energy_above_hull_meV_per_atom": 0, "magnetic_order": "antiferromagnetic", "kind_of_order_is_decided_in_this_method": false}, "notes_on_the_results": {"notes": ["The anisotropy is not settled, since second variation couldn't be solved, and self-consistent runs alone aren't made for an order of so low a symmetry. The finest k-mesh has 60 points, with a smearing of 0.05 eV.", "The remaining notes are on the crystal's structure and ground state.", "The crystal's relaxation moved far from the starting structure.", "The magnetic order is undecided, since the lowest states are too close to rank with confidence.", "The gap depends on the order: in r²SCAN+U and on the same k-points, another state, with a net moment of 2.0 μB per formula unit, has a gap that is 0.10 eV narrower."]}, "run_times": {"this_calculation": ["r²SCAN single point with force-theorem magnetic anisotropy, stopped by an error (16 atoms, 36 k-points, spin-polarised): 22 s on 16 vCPUs (AMD EPYC).", "r²SCAN single point (16 atoms, 36 k-points, spin-polarised): 35 s on 4 vCPUs (AMD EPYC).", "r²SCAN single point (16 atoms, 60 k-points, spin-polarised): 21 s on 16 vCPUs (AMD EPYC).", "pymatgen, Ewald sums of magnetic dipoles: 1 s on 4 vCPUs (AMD EPYC).", "Together these used 14 vCPU-minutes."]}}